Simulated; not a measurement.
{"series": "Crystals of M(C15H19)2 (C15H19 is CC(C)c1c[c-](C(C)C)c2ccccc12)", "what_changes": "the metal M, or the crystal's form", "about": "These values are gathered from the members' own records, and the series may have further members that aren't given here. A pair of members is compared in the methods that have both. The methods disagree on it if two put it in opposite orders, each by more than any stated margin, and it's otherwise too close to tell if one is within that margin. Signs are counted likewise. A percentage is null where the mean size is within the margin. Agreement between methods doesn't show that they're right.", "quantities": [{"quantity": "the static energy of sublimation, in kJ/mol", "methods_and_checks": ["Plane-wave PAW DFT in VASP 6.6.1, at 520 eV, without spin–orbit coupling. rev-vdW-DF2 relaxed the crystal, with its cell and in its starting symmetry unless a mode at Γ proved clearly unstable, and the free molecule. r²SCAN-D4, r²SCAN+rVV10 and, in all but the dearest crystals, PBE0-D4 are single points on those structures. The compound is taken to stay this crystal and to evaporate whole: melting, other crystal forms, the loss of a ligand and decomposition weren't calculated, so a value doesn't show that it can be sublimed. In a check against measurements, rev-vdW-DF2 met our marks for enthalpies and temperatures, but missed our mark for changes between like compounds. They're mostly halides, carbonyls, cyclopentadienyls and β-diketonates, with no amide or alkoxide. Some vibrations, single points and gases' shapes were redone after its first scores. On 69 measured crystals the enthalpy's mean error was 13% in rev-vdW-DF2, 13% in r²SCAN-D4, 19% in r²SCAN+rVV10 and 11% in PBE0-D4, with biases of +8%, +3%, +17% and +3%. Part of that is the measurements', as two of one compound differ by 13% on average, in the 39 that have several. In rev-vdW-DF2 the change between 92 like pairs was off by 14 kJ/mol (81% of its mean size), with the right sign in 40 of the 53 changes of 10 kJ/mol or more. On 29, the kelvins at which a measured pressure is reached were off by 8%, 12%, 8% and 12%, in that order of methods, and the pressures by a mean 1.0, 1.6, 1.0 and 1.7 powers of ten. For the 16 metal-organics, hypothetical packings included, log10 of the calculated pressure over the measured one averaged +1.2, +1.9, +0.1 and +2.4, and 9 M(acac)3's entropies of sublimation were 12 to 20% too high, which r²SCAN+rVV10's high enthalpies offset. Hypothetical packings were off by 24% in 25 enthalpies and 15% in 6 temperatures, in rev-vdW-DF2. The worst temperature, ZrBr4's, was off by -44%."], "members": [{"member": "Fe(C15H19)2 in P2_1/c, COD 4079006", "rev-vdW-DF2": 146.5, "r²SCAN-D4": 128.5, "r²SCAN+rVV10": 152.8, "PBE0-D4": 123.1}, {"member": "Ru(C15H19)2 in P2_1/c, hypothetical, packed as its analogue in COD 4079006", "rev-vdW-DF2": 147.7, "r²SCAN-D4": 129.4, "r²SCAN+rVV10": 154.0, "PBE0-D4": 124.3}], "agreement": {"margin": 2.0, "all methods": {"on_each_member's_sign": {"agree": 2, "disagree": 0}, "on_each_pair's_order": {"agree": 0, "disagree": 0, "too_close_to_tell": 1}}, "r²SCAN-D4 against rev-vdW-DF2": {"on_each_member's_sign": {"agree": 2, "disagree": 0}, "on_each_pair's_order": {"agree": 0, "disagree": 0, "too_close_to_tell": 1}, "mean_difference": -18.1, "mean_absolute_difference_as_percent_of_the_mean_size": 12.3, "mean_absolute_difference_in_changes_between_members_as_percent_of_their_mean_size": null}, "r²SCAN+rVV10 against rev-vdW-DF2": {"on_each_member's_sign": {"agree": 2, "disagree": 0}, "on_each_pair's_order": {"agree": 0, "disagree": 0, "too_close_to_tell": 1}, "mean_difference": 6.3, "mean_absolute_difference_as_percent_of_the_mean_size": 4.3, "mean_absolute_difference_in_changes_between_members_as_percent_of_their_mean_size": null}, "PBE0-D4 against rev-vdW-DF2": {"on_each_member's_sign": {"agree": 2, "disagree": 0}, "on_each_pair's_order": {"agree": 0, "disagree": 0, "too_close_to_tell": 1}, "mean_difference": -23.4, "mean_absolute_difference_as_percent_of_the_mean_size": 15.9, "mean_absolute_difference_in_changes_between_members_as_percent_of_their_mean_size": null}}}]}